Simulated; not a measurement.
{"material": "amorphous B₆₈Na₁₇P₁₅ oxide", "nominal_atomic_percent": {"B": 27.42, "Na": 6.85, "O": 59.68, "P": 6.05}, "how_its_cells_were_made": "The learned potential PET-MAD-S 1.6 cooled 6 melts of about 99 atoms (starting temperature 2700 to 3400 K) at 75 to 93 K/ps, with its pressure corrected to DFT's, to 45% of their starting temperature, and then to 300 K in a few ps. VASP, in r²SCAN+rVV10 without spin, then relaxed each glass's atoms and volume at 0 K. Springs kept the hot anions from pairing. So fast a quench leaves more disorder than a real glass has, and the composition may really crystallise or unmix.", "cell": "Number 1 of 6. One cell's values scatter about the glass's.", "atoms_in_the_cell": {"B": 27, "Na": 7, "O": 59, "P": 6}, "structure": {"method": "A learned potential's quench, last relaxed in r²SCAN+rVV10 by our DFT code.", "cubic_cell_side_angstrom": 10.364, "positions_angstrom": {"B": [[2.18, 4.3, 2.86], [8.84, 4.88, 8.15], [6.09, 4.33, 5.35], [10.19, 5.57, 6.44], [9.96, 6.88, 4.49], [7.67, 1.45, 9.67], [3.85, 6.86, 0.96], [6.03, 4.55, 2.79], [5.14, 7.56, 2.82], [5.84, 6.28, 7.01], [2.88, 6.71, 3.22], [9.4, 3.1, 9.63], [2.97, 9.96, 4.42], [9.8, 9.15, 9.82], [1.79, 8.7, 9.22], [7.83, 6.01, 1.41], [5.33, 1.46, 10.02], [1.02, 8.66, 3.77], [1.32, 4.24, 9.47], [4.06, 6.3, 8.72], [1.67, 6.34, 8.04], [4.17, 2.74, 2.75], [6.63, 8.55, 7.24], [4.84, 9.96, 6.17], [3.74, 0.39, 2.11], [3.43, 10.31, 10.06], [7.47, 8.25, 2.74]], "Na": [[0.67, 7.05, 0.93], [7.94, 2.36, 1.99], [1.77, 8.35, 6.21], [3.12, 4.52, 5.99], [9.2, 1.72, 4.59], [5.67, 4.59, 10.27], [1.3, 1.66, 1.17]], "O": [[5.36, 6.26, 8.32], [6.23, 8.24, 3.29], [9.17, 5.28, 1.3], [5.58, 0.69, 5.71], [4.25, 7.01, 3.66], [9.54, 9.8, 8.54], [3.04, 9.21, 9.25], [9.2, 1.06, 6.67], [4.84, 0.24, 9.93], [9.78, 0.93, 2.45], [8.5, 4.0, 9.13], [10.22, 6.23, 3.28], [8.06, 7.21, 2.11], [7.46, 0.77, 8.51], [3.79, 10.23, 3.38], [9.31, 7.72, 9.76], [0.34, 8.92, 2.41], [8.32, 6.16, 8.13], [7.36, 6.32, 0.02], [5.01, 3.82, 2.27], [1.06, 6.04, 6.72], [6.88, 5.04, 1.84], [2.62, 3.77, 9.58], [3.77, 6.37, 10.05], [5.6, 5.1, 6.35], [6.62, 1.76, 0.1], [6.3, 3.01, 5.73], [2.59, 5.27, 3.7], [0.37, 3.3, 9.82], [4.36, 1.6, 1.88], [3.57, 9.74, 5.67], [5.36, 9.21, 7.15], [3.14, 2.62, 7.42], [6.54, 7.3, 6.52], [1.6, 9.88, 4.35], [0.96, 4.41, 2.09], [3.08, 6.08, 7.81], [7.76, 9.37, 6.77], [9.25, 3.81, 3.41], [8.23, 9.41, 2.9], [2.77, 6.65, 1.74], [6.28, 4.78, 4.1], [2.75, 3.09, 2.67], [1.03, 5.5, 9.1], [4.71, 2.59, 9.45], [9.1, 9.73, 0.61], [1.42, 7.72, 8.33], [4.49, 2.42, 4.19], [5.0, 7.43, 1.44], [10.29, 8.16, 4.67], [8.91, 1.91, 10.07], [2.02, 7.67, 3.78], [6.89, 1.59, 3.74], [3.09, 10.12, 1.1], [0.83, 9.17, 10.08], [2.62, 1.24, 9.57], [9.42, 6.07, 5.45], [9.66, 4.51, 7.16], [7.03, 8.23, 8.74]], "P": [[9.92, 4.86, 2.61], [9.51, 9.86, 2.11], [7.97, 7.17, 9.28], [8.54, 0.08, 7.55], [3.22, 2.48, 8.88], [5.83, 1.86, 4.74]]}}, "density": {"method": "The volume that VASP's r²SCAN+rVV10 gave after the learned potential's quench.", "known_error": "It was 4% from the measured density (root mean square) in 45 oxide glasses and dense films.", "g_per_cm3": 2.36}, "thermal_conductivity": {"method": "Calculated by the harmonic theory of Allen and Feldman, in r²SCAN+rVV10 without spin, by our plane-wave PAW DFT code. That relaxed the cell's atoms again at its volume, to 0.003 eV/Å, and found its force constants by perturbation theory, at 500 eV and Γ. They were interpolated to 4×4×4 wavevectors, with the long-ranged forces of the Born charges. A mode's diffusivity sums its couplings to the others by the heat flux, and we gave that sum's delta function a Gaussian's standard deviation of 1.9 meV, which is four spacings of the lower half of the modes. The modes have Bose–Einstein statistics, and the structure is frozen at every temperature. Anharmonicity, the long free paths of sound waves, any electrons' heat and a film's interfaces are left out.", "known_error": "It usually reads low, and it failed its check on films. For about 55 bulk oxide glasses at room temperature, it gave a median 0.8 of the measured value, and 0.65 to 1.1 for eight in ten. About a quarter of those were measured as diffusivities, which we multiplied by our own heat capacities. For 19 oxide and nitride films the median was 0.8 too, but that range was 0.5 to 1.6, and it predicted the changes between one laboratory's films no better than assuming none. In–Zn and In–Ga–Zn oxides read 0.45 to 0.75, and no oxide of Hf or Zr could be checked. Other temperatures are nearly unchecked, and the cold values can be much lower still, as Si₃N₄'s was at 100 K.", "at_300_k_w_per_m_k": 0.748, "along_x_y_and_z_at_300_k_w_per_m_k": [0.852, 0.7, 0.693], "by_temperature_w_per_m_k": {"100 K": 0.351, "150 K": 0.484, "200 K": 0.59, "250 K": 0.677, "300 K": 0.748, "400 K": 0.86, "500 K": 0.94, "600 K": 0.997}}, "dielectric_response": {"method": "Perturbation theory in r²SCAN+rVV10 by our DFT code, on a shifted 2×2×2 mesh, with the ions' part from the harmonic modes at Γ. One soft mode can dominate that part in a cell.", "known_error": "These weren't themselves checked against measurements. In 356 oxide cells both constants were a median 2% above those of a method in VASP, whose static constant erred by about 25% against measured oxides. That one was 1.6 to 1.8 times too high for five of nine films with much La or Zr, and only 0.4 to 0.6 of the four highest measured constants, those of Nb₂O₅, SrTa₂O₆, LaLuO₃ and a bismuth borate.", "electronic_dielectric_constant": 2.34, "static_dielectric_constant": 5.31, "mean_born_charges_e": {"B": 2.34, "Na": 1.13, "O": -1.55, "P": 3.42}}, "run_times": ["r²SCAN+rVV10 relaxation, perturbation theory with a field and Allen–Feldman sums in our DFT code (99 atoms): 384 s on 16 vCPUs (AMD EPYC)."]}